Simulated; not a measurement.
{"formula": "Cs2ReI6", "space_group": "Fm-3m", "property": "band gap", "method": {"name": "HSE06, without phonons or spin–orbit coupling", "program": "dft", "known_error": "In our one test on a magnet of a 4d or 5d metal HSE06's gap was about 2 eV wider than the measured one, and in 44 magnetic insulators of 3d metals it missed by 0.7 eV on average."}, "notes": ["Whether the gap is direct is judged in the zone of the magnetic cell, which is twice as large as the crystal's primitive cell and folds its bands.", "Spin–orbit coupling, which is left out, may change this gap.", "The remaining notes are on the crystal's structure and ground state.", "The magnetic orders were compared without spin–orbit coupling, which is strong on Re, and can change which is lowest.", "r²SCAN+rVV10 can choose the wrong magnetic order, or give one to a crystal that really has none."], "caution": "The crystal's structure or ground state is in some doubt; see the notes after the results.", "values": {"band_gap_eV": 2.05, "gap_type": "direct", "least_direct_gap_eV": 2.05, "band_gap_with_spin_orbit_eV": null}, "structure": {"cell": {"a": 11.399}, "sites": [["Cs", "8c", 0.25, 0.25, 0.25], ["Re", "4a", 0, 0, 0], ["I", "24e", 0.2401, 0, 0]], "relaxed_in": "r²SCAN+rVV10", "starting_structure": "a calculated one, made by putting other elements into a structure from the Materials Project or the Crystallography Open Database and relaxing it with the learned potential PET-OMat"}, "ground_state": {"method": "r²SCAN+rVV10", "program": "dft", "energy_above_hull_meV_per_atom": 0, "band_gap_eV": 1.4, "band_gap_with_spin_orbit_eV": 1.25, "magnetic_order": "antiferromagnetic"}, "notes_on_the_results": {"notes": ["HSE06 with spin–orbit coupling isn't set up here for magnets. The change that the coupling makes in r²SCAN+rVV10 would leave a gap of 1.90 eV, but what it does to this partly filled shell there needn't hold in HSE06.", "The remaining notes are on the crystal's structure and ground state.", "In its magnetic order, a distortion strains the crystal by up to 0.2%, which is averaged out in the structure that is given.", "The ground state's band edges weren't searched for again with spin–orbit coupling, so its gap with that may be too wide."]}, "run_times": {"this_property": ["HSE06 single point with band energies (18 atoms, 18 k-points, bands at 4 k-points, spin-polarised): 74 s on 32 vCPUs (Intel Xeon)."]}}